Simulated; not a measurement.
{"formula": "GaCr3VTe8", "space_group": "R3m", "property": "lattice thermal conductivity", "of": {"temperature_K": 300}, "method": {"name": "the phonons' Boltzmann equation with three-phonon, four-phonon and isotope scattering but none by electrons or spins, and wave-like tunnelling between branches, on forces from r²SCAN+rVV10", "program": "The DFT code, phono3py 4.13 and FourPhonon 1.3, with our own scripts for the force constants", "known_error": "In our test on six metals, against the lattice's part in published calculations that have the electrons' scattering, three came within 15% and three were about 2 to 4 times too high, and four carbides and nitrides that we checked for their high values were 4 to 9 times too high."}, "notes": ["The crystal is taken as perfectly ordered, and any mixing of its elements on one kind of site, as in a solid solution, would usually lower the conductivity, and greatly if their masses differ widely.", "The conductivity is a mean over directions, for the perfect lattice as it is at 0 K, whether or not that survives to this temperature.", "The force constants were fitted to the forces in 108 randomly displaced supercells, without the long-range forces of Born charges, which need a gap.", "The forces are those of the ferromagnetic state that was calculated, at 0 K. Heat that the spins carry is left out, and so is their scattering of phonons. That scattering would lower the lattice's part, above all where the spins are disordered.", "The strongest bonds set the cubic forces' share, which says little of a loosely held atom.", "The carriers' medians are weighted by the heat that each mode carries, and that of the free path needn't be the product of the other two. These medians follow whichever modes still carry the heat, so more scattering can raise them.", "Branches are counted from the lowest at each wavevector.", "The phonons' mesh has 729 wavevectors, and a listed mode's share of the heat is that of all its equivalent wavevectors together. The modes nearest Γ also stand for the longer waves that the mesh misses, so their shares, and those of the lowest frequencies, depend on the mesh. The four-phonon rates are sampled at random, so the lifetime and share of a mode that is scattered mostly that way can be far off.", "Tunnelling between branches is in the conductivity, and is left out of the shares of the heat and of the medians.", "An element's sites are numbered in the order in which the structure lists them.", "The heat capacity and the diffusivity too are the vibrations' alone.", "The supercells' electrons are smeared by 0.2 eV, which weakens any anomaly that comes from the Fermi surface.", "Wavevectors q are in the reciprocal axes of the conventional cell.", "The values leave out spin–orbit coupling.", "The remaining notes are on the crystal's structure and ground state.", "r²SCAN+rVV10 can give a metal moments that are too large, or that the real one lacks, and can choose the wrong order."], "caution": "Some of these results are doubtful; see the notes after them.", "structure": {"cell": {"a": 7.923, "c": 19.185}, "sites": [["Ga", "3a", 0, 0, 0], ["Cr", "9b", 0.1568, 0.8432, 0.4583], ["V", "3a", 0, 0, 0.6056], ["Te", "3a", 0, 0, 0.3743], ["Te", "3a", 0, 0, 0.8635], ["Te", "9b", 0.1505, 0.8495, 0.7075], ["Te", "9b", 0.1645, 0.8355, 0.2031]], "relaxed_in": "r²SCAN+rVV10", "starting_structure": "a calculated one, made by putting other elements into a structure from the Materials Project or the Crystallography Open Database and relaxing it with the learned potential PET-OMat"}, "values": {"conductivity_W_per_m_K": 1.4, "conductivity_by_axis_W_per_m_K": {"a": 1.3, "b": 1.3, "c": 1.5}, "isotopically_pure_conductivity_W_per_m_K": 1.4, "conductivity_in_100_nm_grains_W_per_m_K": 0.97, "frequency_below_which_heat_is_carried_in_100_nm_grains_cm-1": {"50%": 37, "90%": 82}, "percent_of_heat_by_the_lowest_three_branches_in_100_nm_grains": 72, "lattice_thermal_diffusivity_mm2_per_s": 0.92, "isochoric_heat_capacity_MJ_per_m3_K": 1.48, "heat_carriers": {"median_free_path_nm": 29, "median_speed_km_per_s": 1.8, "median_lifetime_ps": 13, "percent_of_heat_capacity_that_carries_half_the_heat": 0.76}, "frequency_below_which_heat_is_carried_cm-1": {"50%": 32, "90%": 73}, "percent_of_heat_by_frequency_cm-1": {"0 to 20": 23, "20 to 30": 23, "30 to 40": 20, "40 to 50": 11, "50 to 60": 6, "60 to 70": 6, "70 to 80": 3, "80 to 90": 2, "90 to 100": 1, "over 100": 4}, "percent_of_heat_by_branch": {"1": 15, "2": 35, "3": 30, "4": 3, "5": 3, "6": 3, "7 to 39": 12}, "modes_that_carry_the_most_heat": [{"branch": 3, "at": "q = (0, 0, 1/3)", "equivalent_wavevectors": 2, "frequency_cm-1": 20, "speed_km_per_s": 3.5, "lifetime_ps": 98, "percent_of_heat": 6.2}, {"branch": 3, "at": "q = (1/9, 0, 0)", "equivalent_wavevectors": 6, "frequency_cm-1": 19, "speed_km_per_s": 3.5, "lifetime_ps": 37, "percent_of_heat": 5.8}, {"branch": 2, "at": "q = (0, 1/9, 1/3)", "equivalent_wavevectors": 6, "frequency_cm-1": 16, "speed_km_per_s": 2.0, "lifetime_ps": 78, "percent_of_heat": 3.7}, {"branch": 2, "at": "q = (1/9, 0, 0)", "equivalent_wavevectors": 6, "frequency_cm-1": 10, "speed_km_per_s": 1.9, "lifetime_ps": 76, "percent_of_heat": 3.7}, {"branch": 2, "at": "q = (1/9, 0, 1/3)", "equivalent_wavevectors": 6, "frequency_cm-1": 16, "speed_km_per_s": 2.0, "lifetime_ps": 66, "percent_of_heat": 3.3}, {"branch": 3, "at": "q = (0, 1/9, 1/3)", "equivalent_wavevectors": 6, "frequency_cm-1": 26, "speed_km_per_s": 3.1, "lifetime_ps": 19, "percent_of_heat": 2.2}, {"branch": 1, "at": "q = (1/9, 0, 1/3)", "equivalent_wavevectors": 6, "frequency_cm-1": 14, "speed_km_per_s": 1.8, "lifetime_ps": 52, "percent_of_heat": 2.0}, {"branch": 3, "at": "q = (1/9, 1/9, 0)", "equivalent_wavevectors": 6, "frequency_cm-1": 32, "speed_km_per_s": 3.1, "lifetime_ps": 18, "percent_of_heat": 1.9}], "heat_capacity_weighted_anharmonic_linewidth_percent_of_frequency": 1.8, "cubic_forces_at_classical_thermal_displacements_percent_of_harmonic": 19, "four_phonon_percent_of_heat_carrying_phonons_scattering": 16, "tunnelling_percent_of_conductivity": 7}, "ground_state": {"method": "r²SCAN+rVV10", "program": "dft", "energy_above_hull_meV_per_atom": 20, "magnetic_order": "ferromagnetic"}, "notes_on_the_results": {"notes": ["In r²SCAN+rVV10 the crystal has no gap, or one of under 0.1 eV. Heat that electrons carry, which is most of a good metal's, is left out, and so is their scattering of phonons. In our test, InAs, InSb and black phosphorus, whose calculated gaps are under 0.1 eV, came within 13% of their measured conductivities. Cu, TiC and θ-TaN came within 15% of the lattice's part in published calculations that have that scattering, but W was 4 times as high. Al was about 2 to 3.5 times as high as published even without it. TiN, HfN, TaC and NbC, which were checked for their high values, were 4 to 9 times as high as published lattice parts.", "The conductivity would be 19% higher without four-phonon scattering, and 1% lower in the relaxation-time approximation.", "Our own correction for the longest sound waves, which phono3py's mesh samples poorly, gives 13% of the conductivity.", "The grains' walls are taken to scatter every phonon. The conductivity in grains includes 0.10 W/(m K) of tunnelling, which was calculated again with the walls' scattering added to the modes' widths.", "Tunnelling isn't calculated again for the mean values without four-phonon scattering and with one isotope of each element, but is held at 0.10 W/(m K).", "By the fitted force constants, the lowest optical mode at Γ is 60 cm⁻¹, moving the atoms mostly perpendicular to c, with 75% of its kinetic energy on Te (37% on Te4 and 34% on Te3) and 13% on Cr; and the lowest mode of the waves that double the cell, at q = (0, 0, 3/2), is 35 cm⁻¹, moving the atoms mostly perpendicular to c, with 79% of its kinetic energy on Te (36% on Te3 and 21% on Te4) and 14% on Cr. Under 40 cm⁻¹ the fit can be off by tens of cm⁻¹, and can hide a weak instability. A mode can be low because its atoms are heavy, so these shares needn't show which atom is held most loosely.", "In its harmonic spectrum, by frozen waves, a mode at Γ or on the zone's boundary is too soft, beside the calculation's noise, to be sure of its frequency or that it's real.", "The remaining notes are on the crystal's structure and ground state.", "The V ions lie on a symmetry axis and, by a rough count from the net moment, may have their d level partly filled, and no run started from a Jahn–Teller distortion that alternates from ion to ion. So r²SCAN+rVV10 could have missed a gap that needs such a distortion, or an order of the orbitals or charges.", "Spin–orbit coupling takes the ground state's density of states at the Fermi level from 0.15 to 0.26 per eV per atom."]}, "run_times": {"this_property": ["Drawing of randomly displaced supercells: 1 s on 4 vCPUs (Intel Xeon).", "r²SCAN+rVV10 single point, 112 runs (spin-polarised): from 44 s (52 atoms, 9 k-points) to 4.6 min (65 atoms, 24 k-points) on 16 vCPUs, summing to 3.4 h.", "phono3py and FourPhonon, phonon Boltzmann transport with three-phonon scattering and randomly sampled four-phonon processes, after a fit of force constants to given forces (13 atoms, 729 three-phonon q-points): 4.7 min on 16 vCPUs (AMD EPYC).", "Together these used 56 vCPU-hours."]}}